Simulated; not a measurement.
{"material": "amorphous SiO₂/largely crystalline HfO₂ with an oxide layer of 50% Sr and 50% V", "family": "dipole layers between amorphous silica and largely crystalline hafnia", "design": {"dopant": "V", "codopant": "Sr", "share": 50}, "added_cations_1e14_per_cm2": {"Sr": 3.63, "V": 3.63}, "method": "Learned potentials made this structure. NEP89 quenched the two films, and PET-MAD relaxed them, and then, with every mass set to 25 u, melted the middle of the stack at 5000 K, held it at 3200 K for 4.5 ps, cooled it to 1400 K in 9 ps and then to 100 K, and relaxed it. r²SCAN in our DFT code at 500 eV (PAW, Γ point, dipole correction) then relaxed it for up to 12 steps, towards 0.12 eV/Å. Atoms tagged 0 stayed where the potentials put them, and those tagged 2 moved as one body. The undoped stacks' and crystalline oxides' values were calculated beforehand in our DFT code, with the same PAW files. A threshold shift is the vacuum step of a blank, which is the same stack with a layer of HfO₂, less this stack's.", "check_against_measurements": {"summary": "This method missed its check against measured shifts twice. At first, against the stack with no layer, only three of La, Al, Y, Mg and Sc had the right sign, where four were asked. The blank was brought in after that, and Ti, Ta, Sr and three lanthanides were tried, the last with Y standing in for them in the melt. Differences between layers were then 0.32 V off (root mean square), where 0.25 was allowed and predicting no change gives 0.44. Against the blank, ten of the 11 shifts were too negative, and two of the three measured as positive weren't reproduced. The most negative shift was about twice the largest reported for it, and for the four new elements with negative measured shifts, differences were no better than predicting none. So the check supports a large change's direction, and not its size. Most measured doses are unknown, and two values are inferred from abstracts. The other elements, and the gap, thickness and energy, are unchecked.", "properties": {"threshold shift": {"bar": "missed, with differences between layers 0.32 V off, where 0.25 was allowed and predicting no change gives 0.44, and two of three measured positive shifts not reproduced", "least_change_taken_as_resolved": "0.75 V"}}}, "limits": "There is no silicon channel, gate metal or fixed charge, and the layer was put at the interface by hand. The potentials have no explicit long-range electrostatics. PET-MAD's energies favour large dipoles more than r²SCAN's do, so it probably exaggerates differences between layers. The slab's free faces can set its gap. The melt's height is fixed by an assumed volume for each oxide, which the added thickness mostly repeats.", "zero_of_the_shifts": "The blank only adds HfO₂ to HfO₂, which should shift nothing, yet its vacuum step lies 0.26 ± 0.05 V from that of the stack with no layer, for an unknown cause. So the zero of these shifts is unsure by about that much, and those from the blank were mostly more negative than the measured ones.", "cells": 126, "threshold_shift_V": {"mean": -0.648, "standard_error": 0.08}, "added_thickness_angstrom": {"mean": 3.03, "standard_error": 0.028}, "slab_gap_r2SCAN_plus_HSE06_opening_eV": {"mean": 3.234, "standard_error": 0.047}, "energy_per_cation_from_crystalline_oxide_eV": {"mean": -0.946, "standard_error": 0.034}, "single_cells_shifts_V": [0.16, -0.19, -1.11, -1.06, -1.69, 1.27, -0.65, -2.84, -0.89, -2.21, -0.08, 0.1, -0.73, -0.68, 1.38, -0.78, -1.86, -1.37, 0.61, -0.99, -0.69, 0.52, 0.42, 0.2, 0.14, -1.68, -0.64, -0.84, -0.47, -0.58, -0.27, -1.28, -0.36, -0.55, 0.17, 0.06, -1.97, -0.48, -1.89, -2.21, -0.85, -0.24, -0.46, -0.95, -1.53, 0.99, -2.38, 0.57, 0.24, -1.3, 0.39, -0.11, 0.5, -1.13, -1.21, -0.42, -0.66, -1.0, -1.03, -1.28, -0.13, -1.31, -1.36, -0.43, 1.11, -2.03, -1.18, -1.8, -0.57, -0.09, 0.34, 0.11, -1.3, -0.57, -0.81, -1.48, -0.54, -0.86, -0.9, 0.53, -1.02, 0.02, -0.18, -0.99, -2.0, 0.24, -0.68, -0.81, 0.71, -1.69, 0.35, 0.23, 0.18, -1.26, -0.66, -0.55, -0.85, -0.52, -4.39, -1.35, -0.96, -1.85, -0.29, -1.45, -0.19, 1.12, -1.95, -0.34, 0.56, -0.81, 0.35, -1.13, -0.95, -0.63, -1.04, 0.27, -1.43, 0.2, -1.01, -1.1, 0.75, -1.16, -1.28, 0.25, -0.93, -0.33], "report": "Means over 126 cells, each ± its standard error. Learned potentials melted, quenched and relaxed them, and r²SCAN relaxed their middles further.\nLeft out: 2 because the gap was under 0.2 eV.\nThreshold shift from the blank: −0.65 ± 0.08 V. Single cells scatter by 0.90 V, with quartiles of −1.18, −0.67 and +0.05 V.\nThat is a dipole of −0.24 ± 0.03 D for each added cation, counted positive where the hafnia's side is positive.\nFrom the stack with no layer, the shift would be −0.39 ± 0.09 V. The check against measurements didn't settle which zero is better.\nFormal ionic charges on the same atoms, with no electronic screening, would give −0.47 ± 0.39 V from the blank.\nIn 4 of the cells, HSE06 at fixed atoms moves the shift by −0.01 ± 0.02 V. That isn't included.\nMeasured with Sr alone, in other stacks: the most negative of five caps of unknown dose (Kirsch et al., Applied Physics Letters, 2008), whose shifts were 0.25 to 0.6 V in size (Sivasubramani et al., VLSI Symposium 2007).\nNo measured shift was compared for V.\nSr: effective coordination number 5.3, with Sr–O bonds of 2.53 Å. Of its oxygens, 39% also bind Si and 48% Hf. Its depths have a standard deviation of 2.0 Å.\nV: effective coordination number 3.9, with V–O bonds of 1.72 Å. Of its oxygens, 19% also bind Si and 52% Hf. Its depths have a standard deviation of 1.7 Å.\nAgainst the stack with no layer, Si–O–Si bridges change by −0.0 ± 0.2 a cell, and oxygens on just one Si by +0.2 ± 0.4. Against the blank, whose HfO₂ itself opens about two bridges, they change by +2.0 ± 0.2 and −3.9 ± 0.4.\nCells with an O–O bond: 1.\nThickness added to the stack with no layer: +3.03 ± 0.03 Å. The melt was held 2.98 Å taller, by an assumed 41.0 Å³ for each added cation with its oxygen, so this thickness mostly repeats an input.\nGap of the whole slab: 3.23 ± 0.05 eV, against 5.09 in the blank. It is r²SCAN's mean of 2.02 eV, plus the 1.22 eV that HSE06 adds in 4 of the cells.\nIn r²SCAN the highest filled state lies 94% on O, with 31% in the two unmelted outer layers. In r²SCAN the lowest empty state lies 71% on V, 26% on O, with 0% in the two unmelted outer layers. A state's shares are as our DFT code divides it among the atoms, and another division would give other shares.\nEnergy to take in a cation from SrO (space group 225, relaxed in r²SCAN in VASP) and V₂O₅ (space group 59, relaxed in r²SCAN in VASP): −0.95 ± 0.03 eV. It includes what the fast quench leaves in the glass.\nr²SCAN's root mean square force on the melted atoms was 0.22 eV/Å before it relaxed them. The largest force left in a cell has a median of 0.11 eV/Å, and is at most 1.40.", "run_times": ["melt and quench of 2 cells with the learned potential PET-MAD, 64 runs (166 atoms): 2,007 to 5,670 s each on 4 vCPUs (AMD EPYC, Intel Xeon).", "r²SCAN relaxation in our DFT code, 128 runs (166 atoms): 115 to 1,144 s each on 16 vCPUs (AMD EPYC, Intel Xeon).", "HSE06 single point in our DFT code, 4 runs (166 atoms): 723 to 1,045 s each on 16 vCPUs (AMD EPYC, Intel Xeon)."]}